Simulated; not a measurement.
{"title": "On AgCl(100), one Ag atom takes 1 I in exchange for the surface's halide", "sort": "ligand exchange", "process": "A model of a step in thermal atomic layer etching. Materials and reagents are varied systematically, so this pair needn't be a known or workable etch.", "surface": "AgCl(100). The reacting atom is one of the top Ag atoms, chosen for its low coordination. It starts with 4 Cl as neighbours, of which no Cl is terminal.", "notation": "Each energy is that of its equation's right side less the left, so it's negative where energy is released. What isn't in square brackets is a gas.", "series": [{"series": "On chlorides, heavier halides and chlorinated surfaces, a metal atom takes 1 I in exchange for the surface's halide", "what_changes": "the surface", "here": "AgCl(100)"}, {"series": "On AgCl(100), one Ag atom takes 1 of an anionic ligand in exchange for the surface's halide", "what_changes": "the ligand", "here": "I"}, {"series": "On chlorides, heavier halides and chlorinated surfaces, a metal atom takes as many I as its valence", "what_changes": "the surface", "here": "AgCl(100)"}], "method": {"slab": "The slab was cut from the crystal, at r²SCAN+rVV10's lattice, as a stoichiometric and nonpolar one whose ending the learned potential PET-MAD chose. Both its sides were relaxed in r²SCAN+rVV10 before its lowest atoms were held. As it relaxed, its top layer sheared, which made the Ag–Cl bonds there very uneven. For this record DFT relaxed all but the 24 held atoms of the slab's 96 (Ag₄₈Cl₄₈), in a periodic cell of 14.02 by 14.02 Å at 67° (1.81 nm²) that is 27.5 Å high.", "dft": "Plane-wave PAW DFT in our DFT code, with a cutoff of 570 eV (around which the plane waves fade out), the Γ point alone, Gaussian smearing of 0.02 eV and a dipole correction. Each gas is one molecule in a box, at the same cutoff. Structures were converged on r²SCAN+rVV10's own forces, to 0.03 eV/Å unless a doubt says otherwise, by our optimiser, in which a learned potential only chooses the next point. Each energy is then a single point with a search for lower electronic states, magnetic ones included. The values in HSE06-D3(BJ), rev-vdW-DF2, RPBE and ωB97M-V are such single points on r²SCAN+rVV10's structures, and not those methods' own minima or saddles. RPBE has no dispersion term, so can put a state that dispersion binds, as it does a large adsorbed molecule, far too high.", "search": "Each changed surface was searched with the potential PET-MAD-S 1.6, learned from r²SCAN without spin, with D3(BJ) added, in 144 to 528 relaxations from random starts, short hot dynamics, ligands placed anew and hops of anions. Only forms in which every ligand is whole and bonded to the reacting atom, and no other metal atom has moved by over 1.6 Å, were counted. Those counts include a deeper search, from new starts and with more moves of anions, for the surface without its Ag atom and 1 Cl. The vacancy was also searched without the limit on moves, which gained 0.1 eV at most. Molecules' shapes and spins were searched with the learned potential OrbMol-v2. DFT relaxed the lowest one or few of each, and its own lowest is given. A lower form may exist.", "crystal": "The bulk crystal is AgCl in the space group Fm-3m, relaxed in r²SCAN+rVV10, with a 7×7×7 mesh of k-points."}, "known_errors": ["This sort missed our check against the temperatures at which chlorosilanes and TiCl₄ begin to etch fluoride powders, which tests only an order. Over 17 cases, the energy of an atom's whole removal from one flat face in r²SCAN+rVV10 put 28 of 38 like pairs (74%) in the measured order, where the mark was 75% and chance gives 50%. Those cases rest on seven slabs, and no other ligand or sort of surface was tested.", "A search with twice the effort and another seed led DFT to a form of one of the changed surfaces over 0.1 eV lower in 11 of 46 repeated cases (by up to 1.33 eV). Those repeats were made without any deeper search. On halides, slabs with 1.5 to 2.1 times the atoms changed 12 cases' energies by 0.076 eV on average (2.1% of their mean size), and by at most 0.22. VASP, on the same structures and where it found the same total moments, changed 26 cases' energies by 0.035 eV on average (1.3% of their mean size), and by at most 0.18. A finer k-mesh changed 24 cases' energies by 0.007 eV on average (0.2% of their mean size), and by at most 0.08.", "With two or more ligands on the atom, one search alone can miss a far lower form. ", "Molecules and crystals passed our check of the changes between like cases, against measured or tabulated enthalpies, which include the vibrations that these energies lack. r²SCAN+rVV10's mean errors, with their shares of the enthalpies' mean size, were 0.17 eV (5%) for 19 sublimations of halides, 0.10 eV (9%) for 13 gaseous dimers and adducts, 0.31 eV (33%) for 9 gas reactions that each exchange two to four F for Cl (half of it from InF₃ alone) and 0.33 eV (35%) for 4 reactions that form gaseous acetylacetonates. In the first two groups its values mostly lie above the enthalpies. On r²SCAN+rVV10's structures the four shares were 4, 8, 50 and 52% in HSE06-D3(BJ); 11, 10, 39 and 46% in rev-vdW-DF2; 43, 42, 41 and 53% in RPBE; 4, 5, 35 and 24% in ωB97M-V.", "Energies are electronic ones, extrapolated to no smearing, with no zero-point, thermal or entropy terms and no spin–orbit coupling. They hold for this slab and coverage, and the slab's size wasn't varied for this case.", "These are differences between minima. No barrier was calculated, nor any decomposition of the ligands, and each gas is the one written molecule, though some would condense or form larger ones."], "doubts": ["Some of these results are doubtful; see the notes after them."], "values": [{"quantity": "energy to take up the last ligand from its acid", "definition": "[the starting surface] + HI → [the surface with 1 I on its Ag atom and 1 Cl fewer] + HCl", "eV": {"r²SCAN+rVV10": -0.69, "HSE06-D3(BJ)": -0.78, "rev-vdW-DF2": -0.62, "RPBE": -0.33, "ωB97M-V": -0.65}, "agreement": "The 4 methods with dispersion agree on the sign, and span 0.16 eV, or 23% of r²SCAN+rVV10's value. RPBE, without dispersion, has the same sign as r²SCAN+rVV10."}, {"quantity": "energy for the atom to leave with its ligands", "definition": "[the surface with 1 I on its Ag atom and 1 Cl fewer] → [the surface without its Ag atom and 1 Cl] + AgI", "eV": {"r²SCAN+rVV10": 3.14, "HSE06-D3(BJ)": 3.03, "rev-vdW-DF2": 2.41, "RPBE": 0.71, "ωB97M-V": 3.19}, "agreement": "The 4 methods with dispersion agree on the sign, and span 0.78 eV, or 25% of r²SCAN+rVV10's value. RPBE, without dispersion, has the same sign as r²SCAN+rVV10."}, {"quantity": "energy for the atom to leave as its plain halide", "definition": "[the starting surface] → [the surface without its Ag atom and 1 Cl] + AgCl", "eV": {"r²SCAN+rVV10": 3.09, "HSE06-D3(BJ)": 2.92, "rev-vdW-DF2": 2.4, "RPBE": 0.99, "ωB97M-V": 3.15}, "agreement": "The 4 methods with dispersion agree on the sign, and span 0.75 eV, or 24% of r²SCAN+rVV10's value. RPBE, without dispersion, has the same sign as r²SCAN+rVV10."}, {"quantity": "energy of the whole removal from this site", "definition": "[the starting surface] + HI → [the surface without its Ag atom and 1 Cl] + AgI + HCl", "eV": {"r²SCAN+rVV10": 2.45, "HSE06-D3(BJ)": 2.25, "rev-vdW-DF2": 1.79, "RPBE": 0.38, "ωB97M-V": 2.54}, "agreement": "The 4 methods with dispersion agree on the sign, and span 0.75 eV, or 31% of r²SCAN+rVV10's value. RPBE, without dispersion, has the same sign as r²SCAN+rVV10."}, {"quantity": "energy of the whole removal from the bulk crystal", "definition": "[one Ag atom's share of the bulk crystal] + HI → AgI + HCl", "eV": {"r²SCAN+rVV10": 1.89, "HSE06-D3(BJ)": 1.78, "rev-vdW-DF2": 1.46, "RPBE": 0.45, "ωB97M-V": 1.76}, "agreement": "The 4 methods with dispersion agree on the sign, and span 0.43 eV, or 23% of r²SCAN+rVV10's value. RPBE, without dispersion, has the same sign as r²SCAN+rVV10."}], "notes": ["With 1 I, a ligand is mainly bonded to a neighbouring Ag atom."], "states": {"about": "All of these are r²SCAN+rVV10's, unless a key names another method. An atom's number is its place in the cell, and a bonded neighbour is any atom within about 1.3 times the sum of the covalent radii. A slab's gap and edges are those of the whole thin slab at its k-points, surface states and underside included, so they aren't the material's own. Where a molecule has no bound empty level, its LUMO is a state of its box. The dipole is the whole cell's, and is positive where its positive end is on top. Numbers differ from state to state. Positions are those of the reacting atom, its ligands and their bonded neighbours, or of the atoms around a vacancy, with the vacuum along +z.", "each": [{"state": "the starting surface", "formula": "Ag₄₈Cl₄₈", "bonded_neighbours_Å": {"Ag46": "Cl79 2.55, Cl84 2.58, Cl71 2.71, Cl83 2.85"}, "bonds_that_tie_it_to_the_surface_Å": {"Ag46": [2.55, 2.58, 2.71, 2.85]}, "bader_charges_e": {"Ag46": 0.59}, "gap_eV": {"r²SCAN+rVV10": 1.77, "HSE06-D3(BJ)": 2.72}, "band_edges_from_the_vacuum_eV": {"r²SCAN+rVV10": {"highest_filled": -6.19, "lowest_empty": -4.42}, "HSE06-D3(BJ)": {"highest_filled": -6.84, "lowest_empty": -4.13}}, "dipole_e_Å": -0.01, "positions_Å": "Ag46 6.80 3.59 14.07; Cl71 6.50 4.35 11.48; Cl79 9.25 3.05 14.49; Cl83 6.01 0.88 14.49; Cl84 4.42 4.50 14.48"}, {"state": "the surface with 1 I on its Ag atom and 1 Cl fewer", "formula": "Ag₄₈ICl₄₇", "other_starts_relaxed_by_dft_lie_higher_by_eV": [0.0, 0.0, 0.0], "bonded_neighbours_Å": {"Ag46": "Cl79 2.60, Cl83 2.65, Cl71 2.71, Cl82 2.78, I96 3.28"}, "bonds_that_tie_it_to_the_surface_Å": {"Ag46": [2.6, 2.65, 2.71, 2.78]}, "ligands'_bonds_to_metal_atoms_Å": ["I: I96–Ag30 3.04, I96–Ag41 2.83, I96–Ag44 2.75, I96–Ag45 3.01, I96–Ag46 3.28"], "rise_from_its_starting_place_Å": -0.02, "bader_charges_e": {"Ag46": 0.57, "I96": -0.31}, "gap_eV": {"r²SCAN+rVV10": 1.78, "HSE06-D3(BJ)": 2.69}, "band_edges_from_the_vacuum_eV": {"r²SCAN+rVV10": {"highest_filled": -6.17, "lowest_empty": -4.39}, "HSE06-D3(BJ)": {"highest_filled": -6.8, "lowest_empty": -4.11}}, "dipole_e_Å": 0.0, "positions_Å": "Ag30 7.00 7.04 11.99; Ag41 10.17 5.69 14.06; Ag44 8.10 9.11 14.01; Ag45 4.76 6.92 14.04; Ag46 6.81 3.50 14.05; Cl71 6.52 4.37 11.50; Cl79 9.32 2.96 14.46; Cl82 6.08 0.86 14.49; Cl83 4.34 4.37 14.45; I96 7.62 6.55 14.93"}, {"state": "HI", "formula": "HI", "bonded_neighbours_Å": {"H1": "I2 1.61"}, "bader_charges_e": {"H1": -0.06, "I2": 0.06}}, {"state": "HCl", "formula": "HCl", "bonded_neighbours_Å": {"H1": "Cl2 1.28"}, "bader_charges_e": {"H1": 0.29, "Cl2": -0.29}}, {"state": "the surface without its Ag atom and 1 Cl", "formula": "Ag₄₇Cl₄₇", "other_starts_relaxed_by_dft_lie_higher_by_eV": [0.01, 0.16], "bonded_neighbours_Å": {"Cl69": "Ag24 2.60, Ag30 2.71, Ag34 2.71, Ag33 2.76, Ag32 2.86", "Cl82": "Ag39 2.48, Ag46 2.49, Ag34 2.65", "Ag34": "Cl82 2.65, Cl69 2.71, Cl58 2.76, Cl66 2.82, Cl67 2.84, Cl52 2.86", "Cl81": "Ag45 2.51, Ag33 2.61, Ag38 2.66", "Ag24": "Cl69 2.60, Cl77 2.65, Cl54 2.75, Cl60 2.76, Cl58 2.77", "Ag41": "Cl79 2.47, Cl74 2.50, Cl54 2.70", "Ag33": "Cl81 2.61, Cl68 2.69, Cl69 2.76, Cl66 2.79, Cl62 2.82", "Ag46": "Cl82 2.49, Cl72 2.54, Cl66 2.76"}, "gap_eV": {"r²SCAN+rVV10": 1.71, "HSE06-D3(BJ)": 2.66}, "dipole_e_Å": -0.06, "positions_Å": "Ag24 9.19 3.85 11.72; Ag33 3.93 4.81 11.72; Ag34 5.93 1.69 11.89; Ag41 9.21 6.26 14.03; Ag46 3.26 1.93 14.31; Cl69 6.64 4.30 11.65; Cl81 3.79 4.83 14.33; Cl82 5.59 1.06 14.45"}, {"state": "AgI", "formula": "AgI", "bonded_neighbours_Å": {"Ag1": "I2 2.55"}, "bader_charges_e": {"Ag1": 0.37, "I2": -0.37}, "homo_lumo_gap_eV": {"r²SCAN+rVV10": 2.45, "HSE06-D3(BJ)": 3.05}, "positions_Å": "Ag1 7.54 6.89 7.57; I2 8.46 9.10 8.44"}, {"state": "AgCl", "formula": "AgCl", "bonded_neighbours_Å": {"Ag1": "Cl2 2.28"}, "bader_charges_e": {"Ag1": 0.55, "Cl2": -0.55}}]}, "notes_on_the_results": {"doubts": ["As it relaxed in r²SCAN+rVV10, the slab sheared. Every Ag now has another at about 3.1 Å, against 3.9 in the crystal, so this may not be the real face."]}, "run_times": ["r²SCAN+rVV10 relaxation in our DFT code, with the learned potential PET-MAD choosing the steps, 11 runs (94 to 96 atoms): 35 to 171 s each on 16 vCPUs (AMD EPYC, Intel Xeon).", "r²SCAN+rVV10 single point in our DFT code, with a search for lower electronic states, 11 runs (94 to 96 atoms): 94 to 481 s each on 16 vCPUs (AMD EPYC, Intel Xeon).", "search for low forms with the learned potential PET-MAD and D3(BJ), 5 runs (94 to 96 atoms): 1,223 to 2,705 s each on 16 vCPUs (AMD EPYC, Intel Xeon).", "search for low forms with the learned potential PET-MAD and D3(BJ) (96 atoms): 1,474 s on 32 vCPUs (AMD EPYC).", "rev-vdW-DF2 single point in our DFT code, with a search for lower electronic states, 4 runs (94 to 96 atoms): 47 to 205 s each on 16 vCPUs (AMD EPYC, Intel Xeon).", "RPBE single point in our DFT code, with a search for lower electronic states, 4 runs (94 to 96 atoms): 36 to 196 s each on 16 vCPUs (AMD EPYC, Intel Xeon).", "HSE06-D3(BJ) single point in our DFT code, with a search for lower electronic states, 3 runs (94 to 96 atoms): 20 to 24 s each on one H200.", "ωB97M-V single point in our DFT code, with a search for lower electronic states, 3 runs (94 to 96 atoms): 50 to 63 s each on one H200.", "HSE06-D3(BJ) single point in our DFT code, with a search for lower electronic states (96 atoms): 28 s on one H100.", "ωB97M-V single point in our DFT code, with a search for lower electronic states (96 atoms): 60 s on one H100.", "search for a molecule's low forms with the learned potential OrbMol-v2, 4 runs (2 atoms): 9 to 12 s each on 8 vCPUs (AMD EPYC).", "r²SCAN+rVV10 relaxation of a molecule in our DFT code, with the learned potential OrbMol-v2 choosing the steps, 4 runs (2 atoms): 12 to 36 s each on 16 vCPUs (AMD EPYC, Intel Xeon).", "r²SCAN+rVV10 single point of a molecule in our DFT code, with a search for lower electronic states, 4 runs (2 atoms): 37 to 104 s each on 8 vCPUs (AMD EPYC, Intel Xeon).", "rev-vdW-DF2 single point of a molecule in our DFT code, with a search for lower electronic states, 4 runs (2 atoms): 20 to 26 s each on 8 vCPUs (AMD EPYC).", "RPBE single point of a molecule in our DFT code, with a search for lower electronic states, 4 runs (2 atoms): 9 to 18 s each on 8 vCPUs (AMD EPYC).", "HSE06-D3(BJ) single point of a molecule in our DFT code, with a search for lower electronic states, 4 runs (2 atoms): 17 to 40 s each on 8 vCPUs (AMD EPYC).", "ωB97M-V single point of a molecule in our DFT code, with a search for lower electronic states, 4 runs (2 atoms): 60 to 107 s each on 8 vCPUs (AMD EPYC).", "r²SCAN+rVV10 single point of the bulk crystal in our DFT code, with a search for lower electronic states (2 atoms): 4 s on 16 vCPUs (AMD EPYC).", "rev-vdW-DF2 single point of the bulk crystal in our DFT code, with a search for lower electronic states (2 atoms): 7 s on 16 vCPUs (AMD EPYC).", "RPBE single point of the bulk crystal in our DFT code, with a search for lower electronic states (2 atoms): 3 s on 16 vCPUs (AMD EPYC).", "HSE06-D3(BJ) single point of the bulk crystal in our DFT code, with a search for lower electronic states (2 atoms): 17 s on one H200.", "ωB97M-V single point of the bulk crystal in our DFT code, with a search for lower electronic states (2 atoms): 15 s on one H200."]}